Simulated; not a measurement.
{"formula": "NaCaHoBr6", "space_group": "P-31c", "property": "relaxed structure and formation energy", "method": {"name": "r²SCAN+rVV10", "program": "our DFT code"}, "notes": ["A learned potential took the relaxation's first steps, and DFT finished it. No distortion of lower symmetry was looked for, except any that an order of spins or orbitals brings, so the crystal may be unstable against one.", "The hull is built from a list of measured and predicted phases of these elements, in the same method. Most of those were relaxed by a learned potential and then loosely by DFT, which in a few left the potential's cell as it was.", "Our list of phases has no other structure of this formula, so none was compared.", "Ho is calculated as trivalent, with its 4f electrons held in the core, so their moment and levels are left out. Its PAW file is pslibrary's, regenerated with an added f projector that was set by agreement with VASP.", "Holding 4f in the core leaves false steps in formation energy from one lanthanide to the next. The energy above the hull mostly cancels these steps. A frozen 4f shell overstates the lanthanides' contraction. In our r²SCAN tests against measured cells, insulators' volumes were typically 2% too large with Pr or Nd and 1 to 2% too small with Dy to Tm, against 0.5% too large with Y, La or Lu.", "The gap in r²SCAN+rVV10 is usually too narrow, but the 4f levels that are left out, above all Pr's and Tb's, can really lie inside a wide gap, and make the real one narrower still."], "values": {"formation_energy_eV_per_atom": -2.114, "energy_above_hull_meV_per_atom": 0, "band_gap_eV": 4.62, "gap_is_direct": false, "least_direct_gap_eV": 4.74, "density_g_per_cm3": 4.13, "volume_Å3_per_atom": 31.6, "magnetic_order_without_4f_moments": "none", "dimensions_of_bonding": 3, "is_polar": false, "nearest_neighbours_Å": {"Ho–Br": 2.78, "Ca–Br": 2.88, "Na–Br": 2.97}, "neighbours": {"Na": "6 Br at 2.97 Å [NaBr₆ octahedron, angles 87 to 93°]", "Ca": "6 Br at 2.88 Å [CaBr₆ octahedron, angles 84 to 92°]", "Ho": "6 Br at 2.78 Å [HoBr₆ octahedron]", "Br": "1 Ho at 2.78 Å, 1 Ca at 2.88 Å and 1 Na at 2.97 Å"}, "lowest_mixture_of_other_formulas": [{"formula": "HoBr3", "space_group": "C2/m", "share_of_atoms": 0.444, "formation_energy_eV_per_atom": -2.129, "structure_is_by_analogy": true}, {"formula": "CaBr2", "space_group": "R-3m", "share_of_atoms": 0.333, "formation_energy_eV_per_atom": -2.298, "structure_is_from": "Alexandria"}, {"formula": "NaBr", "space_group": "Fm-3m", "share_of_atoms": 0.222, "formation_energy_eV_per_atom": -1.8, "structure_is_from": "the Materials Project"}], "energy_above_that_mixture_meV_per_atom": -2}, "structure": {"cell": {"a": 7.165, "c": 12.794}, "sites": [["Na", "2b", 0, 0, 0], ["Ca", "2c", "1/3", "2/3", 0.25], ["Ho", "2d", "2/3", "1/3", 0.25], ["Br", "12i", 0.0109, 0.3537, 0.6259]], "relaxed_in": "r²SCAN+rVV10", "before_relaxation": {"source": "a calculated one from the Alexandria database", "space_group": "P-31c", "cell": {"a": 7.313, "c": 13.267}, "sites": [["Na", "2b", 0, 0, 0], ["Ca", "2c", "1/3", "2/3", 0.25], ["Ho", "2d", "2/3", "1/3", 0.25], ["Br", "12i", 0.012, 0.3586, 0.6296]]}}, "notes_on_the_results": {"notes": ["Through its 6 Br, Na shares corners with 6 Ca and 6 Ho. Through its 6 Br, Ca shares edges with 3 Ho, and corners with 6 Na. Through its 6 Br, Ho shares edges with 3 Ca, and corners with 6 Na.", "The formation energy is relative to bcc Na, fcc Ca, hcp Ho (taken without spin, though weak 5d moments would lower that metal by about 20 meV per atom in r²SCAN with 4f frozen) and solid Br₂.", "The CaBr₂ in the mixture lies 7 meV per atom below a measured form, which is in space group Pnnm (COD 4031227).", "No moments survive from a start with parallel spins.", "The band gap is indirect, from Γ to M. The least direct gap lies at M."], "on_the_method": {"known_error": "On compounds with a large volume per atom in our tests, it missed measured formation enthalpies by 0.06 eV per atom and volumes by 1.7% on average. Its competing phases and elements may have used any of our builds. Put on one zero, their energies agreed within 0.13 meV per atom in nine of ten, but about one magnetic run in fifty ended in another state."}}, "run_times": {"relaxation_and_ground_state": ["The learned potential PET-OMat, first guess at the structure, which DFT may not use (18 atoms): 13 s on 4 vCPUs (AMD EPYC).", "Our DFT code, r²SCAN+rVV10 single point, 2 runs (18 atoms): 9 s (32 k-points, spin-polarised) and 24 s (75 k-points) on 16 vCPUs (Intel Xeon).", "Our DFT code, r²SCAN+rVV10 relaxation (18 atoms, 32 k-points, 6 steps): 13 s on 16 vCPUs (Intel Xeon).", "Our DFT code, r²SCAN+rVV10 single point with band energies, 2 runs (18 atoms, 32 k-points): 9 s (bands at 9 k-points) and 12 s (bands at 25 k-points) on 16 vCPUs (Intel Xeon).", "Together these used 19 vCPU-minutes."]}}